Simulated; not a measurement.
{"formula": "Co4ZnSi3", "space_group": "R3", "property": "surface energy and work function", "of": {"face": "(0 1 -1 2)", "terminations": ["Si, with CoSi at 0.57 Å beneath it as cut", "Zn, with CoSi at 0.63 Å beneath it as cut"]}, "method": {"name": "r²SCAN on a slab", "program": "dft", "known_error": "In our r²SCAN tests on four faces of Fe and Ni, work functions were 0.25 to 1.0 eV too low, and Fe's mean surface energy matched measurement; other magnets' are untested."}, "notes": ["The slab was started in the crystal's magnetic order, and no other was tried at the face.", "The surface stress is rough: in our test on one face of a metal, it went from 0.8 to 1.9 N/m with the mesh and the thickness.", "The moments are sizes, for each element's outermost atoms, however deep those lie. Each is within a sphere whose radius is about 0.4 of its atom's shortest bond, so a change in that bond at the face changes the value by that alone.", "The cut breaks 25.3 Co–Si (2.26 to 2.49 Å), 14.4 Co–Co (2.64 to 2.81 Å), 14.4 Zn–Si (2.72 to 2.73 Å) and 10.8 Co–Zn (2.38 to 2.46 Å) bonds per nm², for the two new faces together.", "The slab's two sides differ, so its energy and stress are their means, and any pair of numbers is in the order of the terminations.", "The slab is bare and stoichiometric. A learned potential (PET-OMat) chose its cut and starting positions, from which r²SCAN relaxed it, with its middle held. A reconstruction may have been missed, and no other thickness was tried.", "The remaining notes are on the crystal's structure and ground state.", "r²SCAN puts the magnetic metals Cr, Fe and Co too low in energy beside many of their compounds, so one that has been made can seem unstable, most of all where that element is among its competing phases.", "r²SCAN can give a metal moments that are too large, or that the real one lacks, and can choose the wrong order."], "values": {"mean_surface_energy_J_per_m2": 2.2, "work_function_eV": [5.14, 4.61], "mean_tensile_surface_stress_averaged_over_directions_N_per_m": 2.4, "outer_atoms_move_out_from_slab_middle_A": [{"Si": -0.07}, {"Zn": 0.2}], "moment_within_spheres_of_topmost_atoms_μB": [{"Co": 1.28}, {"Co": 1.15}], "their_moment_within_spheres_in_the_crystal_μB": [{"Co": 0.69}, {"Co": 0.69}]}, "structure": {"cell": {"a": 6.229, "c": 7.838}, "sites": [["Co", "3a", 0, 0, 0], ["Co", "9b", 0.0129, 0.2571, 0.466], ["Zn", "3a", 0, 0, 0.6966], ["Si", "9b", 0.1005, 0.7102, 0.9038]], "relaxed_in": "r²SCAN", "starting_structure": "a calculated one, made by putting other elements into a structure from the Materials Project or the Crystallography Open Database and relaxing it with the learned potential PET-OMat", "slab": {"atoms": 32, "thickness_A": 12.7, "surface_cell": {"a": 4.45, "b": 6.23, "gamma": 90.0}}}, "ground_state": {"method": "r²SCAN", "program": "dft", "energy_above_hull_meV_per_atom": 31, "magnetic_order": "ferromagnetic"}, "notes_on_the_results": {"notes": ["Another cut of this face gives 2.1 J/m², as the mean of its two sides."]}, "run_times": {"this_property": ["The learned potential PET-OMat, first guess at the structure, which DFT may not use (8 atoms): 8 s on 4 vCPUs (AMD EPYC).", "The learned potential PET-OMat, screening and relaxations of candidate slabs, 3 runs (at most 96 atoms): from 76 s (1 face) to 2.9 min (13 faces) on 16 vCPUs (AMD EPYC), summing to 5.7 min.", "r²SCAN relaxation in a fixed cell, 4 runs (spin-polarised, cell with vacuum): from 3.4 min (32 atoms, 54 k-points, 7 steps) to 7.8 min (32 atoms, 54 k-points, 5 steps) on 16 vCPUs (Intel Xeon), summing to 21 min.", "r²SCAN single point, 5 runs (spin-polarised): from 42 s (8 atoms, 2,457 k-points) to 5.3 min (24 atoms, 169 k-points, cell with vacuum) on 16 vCPUs, summing to 17 min.", "r²SCAN single point, 2 runs (spin-polarised): 6 s (8 atoms, 2,535 k-points) and 10 s (32 atoms, 117 k-points, cell with vacuum) on one H100 GPU.", "Together these used 12 vCPU-hours and 16 s of an H100.", "These runs were for 4 cuts of its faces together."]}}